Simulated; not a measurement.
{"formula": "Tl3IBr2", "space_group": "P-3m1", "property": "effective masses", "method": {"name": "r²SCAN+rVV10 without spin–orbit coupling or phonons, as the bare bands' conductivity masses, averaged over each edge's carriers at 300 K", "program": "The DFT code and BoltzTraP2 26.3.1", "known_error": "Without spin–orbit coupling, masses in compounds of Tl, Pb, Bi, Po or At can be far off, and in our tests on two lead chalcogenides were about four times the measured ones or more."}, "notes": ["A carrier's mass is the harmonic mean over directions.", "The distance to the next band is the least at one k-point, among the states within 0.1 eV of the edge.", "Spin–orbit coupling on its heavy atoms can change the masses markedly.", "The remaining notes are on the crystal's structure and ground state.", "Without spin–orbit coupling, the gap in r²SCAN+rVV10 of a halide of Tl or Pb is typically about 10% too narrow.", "With spin–orbit coupling a gap in r²SCAN+rVV10 is usually too narrow, so it needn't be nearer the real one than the gap without."], "structure": {"cell": {"a": 4.773, "c": 11.507}, "sites": [["Tl", "1a", 0, 0, 0], ["Tl", "2d", "1/3", "2/3", 0.3169], ["I", "1b", 0, 0, 0.5], ["Br", "2d", "1/3", "2/3", 0.8411]], "relaxed_in": "r²SCAN+rVV10", "starting_structure": "a guess, made by putting other elements into another crystal's structure, and relaxing or resizing it with learned potentials"}, "values": {"electron_mass_mₑ": 0.32, "electron_density_of_states_mass_mₑ": 0.66, "effective_density_of_conduction_states_at_300_K_per_cm3": 1.4e+19, "conduction_bottom_at": "A", "distance_to_the_next_conduction_band_eV": 1.58, "hole_mass_mₑ": 0.42, "hole_masses_by_direction_mₑ": {"in the ab plane": 0.41, "along c": 0.44}, "hole_density_of_states_mass_mₑ": 0.83, "effective_density_of_valence_states_at_300_K_per_cm3": 1.9e+19, "valence_top_at": "A", "distance_to_the_next_valence_band_eV": 0.87}, "ground_state": {"method": "r²SCAN+rVV10", "program": "dft", "energy_above_hull_meV_per_atom": 30, "magnetic_order": "none"}, "run_times": {"this_property": ["r²SCAN+rVV10 single point with band energies (6 atoms, 50 k-points, bands at 31 k-points): 13 s on 4 vCPUs (Intel Xeon).", "r²SCAN+rVV10 single point with band energies, 5 runs (6 atoms, 50 k-points): from 8 s (bands at 137 k-points) to 19 s (bands at 159 k-points) on 16 vCPUs (Intel Xeon), summing to 67 s.", "BoltzTraP2, band interpolation and Boltzmann transport (6 atoms, 2 bands, 561 irreducible k-points): 14 s on 4 vCPUs (AMD EPYC).", "Together these used 20 vCPU-minutes."]}}